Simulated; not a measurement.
{"formula": "GdIrZn4", "space_group": "F-43m", "property": "band gap", "method": {"name": "HSE06, without phonons or spin–orbit coupling, but for the values that name the coupling", "program": "dft", "known_error": "In our tests on nine compounds of Pd, Pt or Ir without moments, none an oxide, fluoride or chloride, HSE06 missed the measured gap by 0.3 eV on average, either way."}, "notes": ["Whether the gap is direct is judged in the zone of the magnetic cell, which is twice as large as the crystal's primitive cell and folds its bands.", "That is with the moments along c, and is only an estimate, since a magnet's band edges may be other states in the two methods.", "The remaining notes are on the crystal's structure and ground state.", "r²SCAN can choose the wrong magnetic order, or give one to a crystal that really has none."], "values": {"band_gap_eV": 0.96, "gap_type": "indirect", "least_direct_gap_eV": 1.26, "band_gap_with_spin_orbit_eV": 1.0}, "structure": {"cell": {"a": 7.189}, "sites": [["Gd", "4a", 0, 0, 0], ["Ir", "4c", 0.25, 0.25, 0.25], ["Zn", "16e", 0.6237, 0.6237, 0.6237]], "relaxed_in": "r²SCAN", "starting_structure": "a calculated one from the Open Quantum Materials Database"}, "ground_state": {"method": "r²SCAN", "program": "dft", "energy_above_hull_meV_per_atom": 2, "band_gap_eV": 0.77, "band_gap_with_spin_orbit_eV": 0.81, "magnetic_order": "antiferromagnetic"}, "notes_on_the_results": {"notes": ["The gap with spin–orbit coupling is HSE06's, plus the 0.04 eV that the coupling adds to the gap in r²SCAN on this structure."]}, "run_times": {"this_property": ["HSE06 single point with band energies (12 atoms, 32 k-points, bands at 2 k-points, spin-polarised): 44 s on 16 vCPUs (Intel Xeon).", "PBEsol+U single point (12 atoms, 16 k-points, spin-polarised): 7 s on 4 vCPUs (Intel Xeon).", "HSE06 single point (12 atoms, 32 k-points, spin-polarised): 27 s on 16 vCPUs (Intel Xeon).", "Together these used 19 vCPU-minutes."]}}